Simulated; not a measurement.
{"formula": "Ti3CoAu", "space_group": "Cmcm", "property": "Mössbauer parameters", "of": {"nucleus": "197Au"}, "method": {"name": "r²SCAN", "program": "dft", "known_error": "Those of linear gold(I) were 11 to 38% too small, and those of square-planar gold(III) up to 1.9 mm/s off, most of all where the measured one is near zero. These runs use the DFT code's usual PAW data, as the ground state did."}, "notes": ["The hyperfine field rests on the calculated magnetic order, leaves out its orbital and dipolar parts, which can be as large, and isn't given as a value. It has hardly been tested at this nucleus, and may be several times off.", "Spin–orbit coupling is left out, which can move the gradients at and beside Au. In our tests it moved some heavy elements' by next to nothing, and Bi's in Bi₂Se₃ by over half.", "The gradients are those of the magnetic state, whose order, uneven filling of the orbitals or slight distortion can give a site a gradient or an asymmetry that the structure's symmetry forbids.", "The line was fitted to shifts from −1.47 to +2.45 mm/s, so one outside that range may be further off.", "The remaining notes are on the crystal's structure and ground state.", "r²SCAN puts the magnetic metals Cr, Fe and Co too low in energy beside many of their compounds, so one that has been made can seem unstable, most of all where that element is among its competing phases.", "r²SCAN can give a metal moments that are too large, or that the real one lacks, and can choose the wrong order."], "structure": {"cell": {"a": 4.157, "b": 18.216, "c": 4.1}, "sites": [["Ti", "4c", 0, 0.0513, 0.25], ["Ti", "4c", 0, 0.6661, 0.25], ["Ti", "4c", 0, 0.8352, 0.25], ["Co", "4c", 0, 0.2444, 0.25], ["Au", "4c", 0, 0.4433, 0.25]], "relaxed_in": "r²SCAN", "starting_structure": "a calculated one from the Alexandria database"}, "values": {"sites": {"Au": {"isomer_shift_mm_per_s": null, "quadrupole_splitting_mm_per_s": -1.55, "Vzz_1e21_V_per_m2": -14.4, "asymmetry": 0.26, "Vzz_axis": "along a", "contact_hyperfine_field_T": null}}}, "ground_state": {"method": "r²SCAN", "program": "dft", "energy_above_hull_meV_per_atom": 92, "magnetic_order": "ferrimagnetic"}, "notes_on_the_results": {"notes": ["The parameters are for atoms at rest. Velocities are for the γ ray of 77.3 keV. The splitting has the sign of eQVzz, for the ground level's tabulated quadrupole moment Q of +547 mb (Stone, IAEA, INDC(NDS)-0833, 2021).", "At Au the isomer shift comes out as +4.73 mm/s.", "At Au the calculation gives a contact hyperfine field of −71.4 T, counted as positive along the crystal's net spin moment.", "By Löwdin's projections in the DFT code, Au's d orbitals hold 9.52 electrons, and dxy + dx²−y² − (dxz + dyz)/2 − dz² is +0.02, with z along the axis of Vzz. These counts move charge from anions to cations, so they compare only between sites with like neighbours, and to about 0.03 electron. A positive imbalance makes Vzz more positive, but uneven p orbitals, which aren't counted, often outweigh it.", "The isomer shift is against a source in Pt, from the density at the nucleus by a straight line that is fitted to the measured shifts of 12 sites. It misses those by nearly a fifth of their range, so the shift isn't given as a value."]}, "run_times": {"this_property": ["r²SCAN single point with electric field gradients (10 atoms, 2,500 k-points, spin-polarised): 3.6 min on 16 vCPUs (Intel Xeon).", "r²SCAN single point with electric field gradients on a coarser k-mesh as a check (10 atoms, 1,200 k-points, spin-polarised): 90 s on 16 vCPUs (Intel Xeon).", "r²SCAN single point (10 atoms, 576 k-points, spin-polarised): 41 s on 16 vCPUs (AMD EPYC).", "Together these used 93 vCPU-minutes."]}}